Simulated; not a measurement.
{"formula": "Zr2VNi4As4", "space_group": "Pm", "property": "orbital make-up of the electronic states", "method": {"name": "r²SCAN, with Löwdin's projections of the states", "program": "our DFT code", "known_error": "In our tests on 61 crystals, our DFT code and VASP agreed within 0.05 eV on a centre and 1 point on a share nine times in ten, but another choice of orbitals often changes a share by 10 to 60% of itself, and typically moves a centre by 0.1 eV, or by 0.3 for an early metal's d and 0.7 for a metal's p."}, "notes": ["Our DFT code projects the states on free atoms' orbitals, made orthogonal by Löwdin's method, and our own script averages over energy, so counts and shares are approximate.", "A shell's centre is the mean energy of the middle 80% of its filled states, over all its element's atoms, and its marks are the means around their 10% and 90% points. Its count includes its share of the bonds, so a formally empty shell has one too.", "Energies are from the Fermi level, and states are counted down to −12 eV, or −17 for Zr 4d, V 3d, As 4s and As 4p. A shell may have gaps between its marks, so its centre is a mean and needn't be a level. Weight in a distant band can pull a mark far out, and the centre too.", "Densities of states are of both spins, and are converged to about 5%, except beside narrow peaks and in dips. Those at the Fermi level are averaged over about 0.1 eV, so beside a steep edge they take in its tail.", "The rest of the states lies in shells that aren't named, such as most elements' outer s, or in no orbital, as between the atoms. Most metals' empty p shells aren't projected on, so their neighbours' counts and shares take in part of that weight.", "The remaining notes are on the crystal's structure and ground state.", "r²SCAN can give a metal moments that are too large, or that the real one lacks, and can choose the wrong order."], "caution": "The crystal's structure or ground state is in some doubt; see the notes after the results.", "values": {"filled_shells": {"Zr 4d": {"electrons_per_atom": 3.2, "centre_eV": -3.06, "lower_mark_eV": -7.9, "upper_mark_eV": -0.7}, "V 3d": {"electrons_per_atom": 4.0, "centre_eV": -1.95, "lower_mark_eV": -5.2, "upper_mark_eV": -0.5}, "Ni 3d": {"electrons_per_atom": 8.9, "centre_eV": -2.3, "lower_mark_eV": -4.1, "upper_mark_eV": -1.0}, "As 4s": {"electrons_per_atom": 1.6, "centre_eV": -12.19, "lower_mark_eV": -13.1, "upper_mark_eV": -8.5}, "As 4p": {"electrons_per_atom": 3.8, "centre_eV": -4.42, "lower_mark_eV": -6.5, "upper_mark_eV": -1.5}}, "states_at_the_fermi_level_per_eV_per_atom": 0.35, "mean_states_per_eV_per_atom_in_ranges_from_the_fermi_level": {"−1.5 to 0 eV": 0.72, "−0.3 to 0 eV": 0.32, "0 to 0.3 eV": 0.41, "0 to 1.5 eV": 0.54}, "shares_at_the_fermi_level_percent": {"Ni 3d": 37, "V 3d": 26, "Zr 4d": 18, "As 4p": 13, "As 4s": 1, "the rest": 4}, "states_at_the_fermi_level_per_eV_per_atom_of_its_element": {"Zr 4d": 0.36, "V 3d": 1.03, "Ni 3d": 0.36, "As 4s": 0.01, "As 4p": 0.13}}, "structure": {"cell": {"a": 6.216, "b": 3.788, "c": 7.158, "beta": 90.2}, "sites": [["Zr", "1a", 0, 0, 0], ["Zr", "1b", 0.0624, 0.5, 0.6184], ["V", "1a", 0.5107, 0, 0.1277], ["Ni", "1a", 0.386, 0, 0.7461], ["Ni", "1a", 0.9035, 0, 0.3678], ["Ni", "1b", 0.1682, 0.5, 0.2499], ["Ni", "1b", 0.6811, 0.5, 0.8721], ["As", "1a", 0.3018, 0, 0.4202], ["As", "1a", 0.7533, 0, 0.6771], ["As", "1b", 0.3094, 0.5, 0.939], ["As", "1b", 0.7665, 0.5, 0.2081]], "relaxed_in": "r²SCAN", "starting_structure": "a calculated one from the Open Quantum Materials Database"}, "ground_state": {"method": "r²SCAN", "program": "our DFT code", "energy_above_hull_meV_per_atom": 34, "magnetic_order": "ferromagnetic", "kind_of_order_is_decided_in_this_method": false}, "notes_on_the_results": {"notes": ["Within 1.5 eV of the Fermi level the density of states, per eV and atom and averaged over about 0.1 eV, is highest (1.13) at the lower end of that range. Within 1.5 eV of the Fermi level it is lowest (0.30) at −0.20 eV.", "The remaining notes are on the crystal's structure and ground state.", "The magnetic order is undecided, since the lowest states are too close to rank with confidence."]}, "run_times": {"this_property": ["Our DFT code, r²SCAN single point with density of states (11 atoms, 270 k-points, 1,683-point k-mesh for the density of states, spin-polarised): 3.8 min on 16 vCPUs (AMD EPYC)."]}}